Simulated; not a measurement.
{"formula": "KCu2NbSe4", "space_group": "Ama2", "property": "spin–orbit splittings at the band edges", "method": {"name": "r²SCAN with spin–orbit coupling", "program": "dft", "known_error": "In our tests on 11 semiconductors with no atom heavier than tellurium, r²SCAN's split-off energies were typically 5% under the measured ones (in Carrier and Wei, arXiv:cond-mat/0403409), while its gaps are usually too narrow, and its spin splittings have had only one test against measurement (Sakano et al., arXiv:1205.3005)."}, "notes": ["The bands, and so the gap, were made self-consistent with spin–orbit coupling, with no atom moved.", "Coordinates of k are in the reciprocal axes of the conventional cell.", "The remaining notes are on the crystal's structure and ground state.", "r²SCAN+rVV10 puts Cu's and Ag's filled d levels too high, so such a compound's gap is typically 0.6 to 1.1 eV too narrow, and can close."], "values": {"r²SCAN_gap_without_the_coupling_eV": 1.6, "r²SCAN_gap_with_the_coupling_eV": 1.6, "valence_top_at": "zone-boundary point k = (0, 1, 0)", "conduction_bottom_at": "near k = (0, 0.04, 0.46)", "valence_spin_splitting_meV": 0, "valence_spin_splitting_coefficient_α_eV_Å": "under 0.05", "conduction_spin_splitting_meV": 1}, "structure": {"cell": {"a": 7.62, "b": 18.814, "c": 5.639}, "sites": [["K", "4b", 0.25, 0.1822, 0], ["Cu", "4a", 0, 0, 0.2634], ["Cu", "4b", 0.25, 0.3929, 0.2453], ["Nb", "4b", 0.25, 0.3895, 0.7454], ["Se", "4b", 0.25, 0.2868, 0.4904], ["Se", "4b", 0.25, 0.4972, 0.4972], ["Se", "8c", 0.0089, 0.1076, 0.4964]], "relaxed_in": "r²SCAN+rVV10", "starting_structure": "a measured one from the Crystallography Open Database"}, "ground_state": {"method": "r²SCAN+rVV10", "program": "dft", "energy_above_hull_meV_per_atom": 0, "magnetic_order": "none"}, "notes_on_the_results": {"notes": ["Without the coupling, neither edge is a threefold level that lies clear of the other bands, so no split-off energy is given.", "Spins at the valence edge: the band's two branches lie within 1 meV of each other. Near the zone-boundary point k = (0, 1, 0) they have no splitting that is linear in k, or one with a coefficient under 0.05 eV Å. The fit gives about 0.033, which is too small to be resolved here.", "Spins at the conduction edge: the band's two branches lie within 1 meV of each other. The edge lies 0.160 Å⁻¹ from the zone-boundary point k = (0, 0.5, 0.5), where time reversal makes them meet, and 11 meV lower than the band there. That is more than the splitting, so the edge has been moved by something else, and no linear coefficient describes it. Close to that point the band's branches part by 2αk, with α of 0.09 eV Å along [1 0 0], under 0.05 roughly along [0 0 1], and next to nothing at right angles to both, which doesn't count as the edge's."]}, "run_times": {"this_property": ["r²SCAN single point, 2 runs (16 atoms): 21 s (24 k-points) and 43 s (120 k-points) on 4 vCPUs (AMD EPYC).", "r²SCAN single point with band energies (16 atoms, 24 k-points, bands at 50 k-points): 20 s on 16 vCPUs (AMD EPYC).", "r²SCAN single point with band energies (16 atoms, 24 k-points, bands at 18 k-points): 38 s on 4 vCPUs (AMD EPYC).", "r²SCAN+SOC single point with band energies (16 atoms, 24 k-points, with a search for the band edges over many further k-points): 98 s on 16 vCPUs (AMD EPYC).", "Together these used 38 vCPU-minutes."]}}